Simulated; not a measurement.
{"formula": "CaPd3Ge", "space_group": "P4mm", "property": "electric field gradients and quadrupole couplings", "method": {"name": "r²SCAN", "program": "our DFT code", "known_error": "In our tests on 74 crystals, 83 quadrupole couplings of various elements lay typically 10% from the measured ones, and within 25% four times in five, though small ones can be far off."}, "notes": ["The gradients are for atoms at rest. Vzz is the tensor's principal value of largest size. A coupling is the size of eQVzz/h, for the isotope's tabulated quadrupole moment Q (Stone, IAEA, INDC(NDS)-0833, 2021). A site's number counts its element's sites in the structure's order."], "caution": "Some of these results are doubtful; see the notes after them.", "values": {"sites": {"Ca": {"Vzz_1e21_V_per_m2": 0.82, "asymmetry": 0.0, "Vzz_axis": "along c", "isotope": "43Ca", "quadrupole_coupling_size_MHz": 0.809, "highest_NQR_line_MHz": 0.173}, "Pd1": {"Vzz_1e21_V_per_m2": -8.92, "asymmetry": 0.0, "isotope": "105Pd", "quadrupole_coupling_size_MHz": 142, "highest_NQR_line_MHz": 42.7}, "Pd2": {"Vzz_1e21_V_per_m2": 4.38, "asymmetry": 0.58, "isotope": "105Pd", "quadrupole_coupling_size_MHz": 70.0, "highest_NQR_line_MHz": 19.8}, "Ge": {"Vzz_1e21_V_per_m2": -8.54, "asymmetry": 0.0, "isotope": "73Ge", "quadrupole_coupling_size_MHz": 40.5, "highest_NQR_line_MHz": 6.74}}}, "structure": {"cell": {"a": 4.103, "c": 5.508}, "sites": [["Ca", "1a", 0, 0, 0], ["Pd", "1b", 0.5, 0.5, 0.1428], ["Pd", "2c", 0.5, 0, 0.4747], ["Ge", "1b", 0.5, 0.5, 0.7152]], "relaxed_in": "r²SCAN", "starting_structure": "a calculated one, made by putting other elements into a structure from the Materials Project or the Crystallography Open Database and relaxing it with the learned potential PET-OMat"}, "ground_state": {"method": "r²SCAN", "program": "our DFT code", "energy_above_hull_meV_per_atom": 20, "magnetic_order": "none"}, "notes_on_the_results": {"notes": ["The gradient at Pd1 and Pd2 is what is left of large parts that cancel. In our repeats of gradients over 0.3 × 10²¹ V/m² that passed our other checks, our DFT code's and VASP's sizes differed by over a quarter at 3 of 36 sites of Pd and 12 of 55 of Pt.", "At Pd1, Pd2 and Ge, a coarser mesh of k-points may change the gradient by up to a quarter, or by 0.04 × 10²¹ V/m² where it is small."]}, "run_times": {"this_property": ["Our DFT code, r²SCAN single point with electric field gradients, 2 runs (5 atoms): 30 s (1,936 k-points) and 51 s (4,000 k-points) on 4 vCPUs (AMD EPYC)."]}}